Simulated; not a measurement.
{"formula": "Y6GeS5", "space_group": "C2/m", "property": "optical response and colour of a metal", "method": {"name": "r²SCAN", "program": "dft", "known_error": "In our tests on 21 metals, its reflectance near 633 nm missed the measured one by 4 percentage points in the median, but by 19 to 28 in copper, TiN and AuAl₂, and in an earlier test by 38 in VN."}, "notes": ["The spectrum is that of independent particles, without local fields or spin–orbit coupling. The free electrons' damping isn't calculated, but taken as 0.1 eV. The transitions between bands are smeared by 0.1 eV, and their lifetimes, which would smooth peaks and dips, are left out.", "A reflectance is a flat surface's at normal incidence, and the colour is that of its mirror reflection in daylight. They and ε are means over polarisations. The film is free-standing and has that mean ε, and the sunlight is AM1.5G. The sphere is far smaller than the wavelength, and a value for a range is a mean over photon energy. The dip is the lowest clear local minimum from 390 to 750 nm, and its place is only rough.", "The lowest plasmon is taken as the first energy at which ε₁ rises through zero with an ε₂ under 2, or under 5 if that zero is sharp. The strongest peak of energy loss can lie far higher."], "structure": {"cell": {"a": 6.857, "b": 11.875, "c": 6.851, "beta": 109.46}, "sites": [["Y", "4i", 0.2491, 0, 0.7506], ["Y", "8j", 0.2491, 0.166, 0.2495], ["Ge", "2a", 0, 0, 0], ["S", "2d", 0, 0.5, 0.5], ["S", "4g", 0, 0.3331, 0], ["S", "4h", 0, 0.1671, 0.5]], "relaxed_in": "r²SCAN", "starting_structure": "a calculated one from the Alexandria database"}, "values": {"unscreened_plasma_energy_of_free_electrons_eV": 5.11, "least_unscreened_plasma_energy_over_polarisations_eV": 5.01, "polarisation_of_plasmon_and_onset": "none, as they are those of the mean ε", "lowest_plasmon_eV": 1.95, "interband_onset_eV": null, "width_of_clear_window_above_plasmon_eV": 0.0, "reflectance_percent": {"450 nm": 23, "550 nm": 20, "633 nm": 18, "650 nm": 29}, "permittivity_at_633_nm": {"ε1": 0.12, "ε2": 1.8}, "dip_in_reflectance": {"wavelength_nm": 610, "reflectance_percent": 13}, "interband_ε2": {"0.5 eV": 22, "0.75 eV": 6.0, "1 eV": 2.5, "1.25 eV": 1.4, "1.5 eV": 1.1, "2 eV": 1.7, "3 eV": 4.9, "5 eV": 4.4}, "colour_CIELAB": {"L*": 51, "a*": -4, "b*": -7, "C*": 8}, "sunlight_absorbed_by_an_opaque_piece_percent": 42, "daylight_through_a_10_nm_film_percent": 69, "width_of_hyperbolic_range_eV": 0.0, "absorption_of_a_small_sphere_in_water_um2_per_um3": {"400 to 700 nm": 25, "700 to 1350 nm": 23}, "mean_interband_ε2_from_800_to_2500_nm": 4.6}, "ground_state": {"method": "r²SCAN", "program": "dft", "energy_above_hull_meV_per_atom": 2, "magnetic_order": "none"}, "notes_on_the_results": {"notes": ["The free electrons' plasma energy is 5.11 eV (5.3 at 33° from c, 5.1 along b and 5.0 at 14° from a). With the transitions between bands, the lowest plasmon lies at 1.95 eV, where the mean ε₁ rises through zero and ε₂, with the free electrons' part, is 1.8.", "Up to 8 eV, the mean ε₂ of the transitions between bands has a local peak of 5.1 at 3.2 eV. It is already over 1 at 0.3 eV, the lowest energy that is looked at, so no onset is given. It is over 1 at the plasmon, so no clear window, in which it would stay under 1, opens there.", "At 633 nm, depending on the polarisation, the reflectance runs from 15 to 20%, a contrast of 5 points.", "Between 0.5 and 5 eV, a small sphere of it in water absorbs with its most prominent peak at 1.73 eV, where its cross-section for each volume is 123 μm² per μm³ and ε is −3.4 + 1.4i for the polarisation that absorbs most. The sphere's plasmon needs ε₁ near −3.5 and a small ε₂.", "From 7.88 eV to 8 eV, the highest that is looked at, ε₁ is negative for one polarisation and positive for another. But to count as hyperbolic it has to be larger in size than ε₂ in both, and no such range is 0.05 eV wide. Within that stretch it comes nearest at 7.99 eV, where ε is −0.16 + 6.3i at 42° from c and 0.43 + 6.3i at 23° from a."]}, "run_times": {"this_property": ["r²SCAN single point with independent-particle optics (12 atoms, 294 k-points, 162 bands, k·p interpolation between the k-points): 66 s on 16 vCPUs (AMD EPYC)."]}}